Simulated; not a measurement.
{"material": "amorphous Al₀.₉Ca₀.₁O₁.₄₅ on 4H-SiC", "family": "amorphous insulators on GaN and silicon carbide", "design": {"channel": "4H-SiC", "host": "Al", "guest": "Ca", "share": 0.1, "nitrogen": 0}, "what": "one periodic stack of amorphous Al₀.₉Ca₀.₁O₁.₄₅ and 4H-SiC(0001), with two interfaces", "formula": "Al42Ca5C120H24O80Si120", "method": "Quenched from the melt with the learned potential PET-MAD, and partly relaxed in r²SCAN with the channel's inner planes held. The barriers use this stack's line-up, HSE06 edges for the channel, and dielectric-dependent PBE0 edges for the vibrating glass. The channel is two mirrored halves, whose backs are capped with hydrogen and face each other across a gap.", "check_against_measurements": {"summary": "Barriers for holes were compared with 18 photoemission values from three groups, mostly of simple oxides on GaN. A change of insulator within one group's values was 0.63 eV off, against 1.03 eV for predicting no change, but among the metal oxides alone it was hardly better than predicting no change. Barriers for electrons failed the same check (1.6 eV off, no better than no change), and oxynitrides, the interface's own dipole and the other properties are unchecked.", "properties": {"barrier for holes": {"bar": "missed, with an error in a change of 0.63 eV, where 0.5 was allowed and predicting no change gives 1.03", "least_change_taken_as_resolved": "0.65 eV"}}, "failed": {"barrier for electrons": "an error in a change of 1.63 eV, against a bar of 0.50 and 1.60 for predicting no change"}}, "known_limit": "Against 12 measured cases on GaN and SiC, ten of this method's conduction edges were within about 0.8 eV, as often high as low. MgO's was about 3 eV too low, and that of an oxide of Al and Ti 1.5 eV too high. So a change in the barrier for electrons between insulators was no better than predicting none.", "caveats": ["By our own rule, a cell is partly crystallised if its cations' strongest Bragg peak is over half a perfect crystal's. Glassy ones have 0.15 to 0.4 of it, and some lie between.", "The hybrid's gaps of these glasses can miss those of real films by about 2 eV either way. Silica's is 9.9 eV against a measured 8.9 (Afanas'ev and Stesmans, 2000), and MgO's barriers on GaN are 2.3 eV for holes and 0.1 for electrons, against a measured 1.2 and 2.8 (Supardan and colleagues, 2019)."], "against_photoemission": "This very pair wasn't compared. In the check's Al₂O₃ on 4H-SiC, the insulator's conduction edge over the channel's valence edge is 0.82 eV below one group's measured value, and the barrier for holes is 0.71 eV above one group's measured value. This design may miss by another amount.", "quench_ps": 13.8, "partly_crystallised": false, "strongest_bragg_peak_of_the_cations": 0.209, "barriers_ev": {"electrons": 0.871, "holes": 3.071}, "r2scan_gap_at_one_k_point_ev": 2.995, "largest_force_left_ev_angstrom": 0.068, "structure_from_learned_potential": {"lattice_angstrom": [[9.228, 5.328, 0.0], [-9.228, 5.328, 0.0], [0.0, 0.0, 44.673]], "sites_fractional": [["Si", 0.9927, 0.4959, 0.6147], ["Si", 0.1678, 0.8325, 0.6152], ["Si", 0.9977, 0.0065, 0.6155], ["Si", 0.1651, 0.3338, 0.6143], ["Si", 0.3357, 0.6645, 0.6144], ["Si", 0.3313, 0.1636, 0.6141], ["Si", 0.5014, 0.4993, 0.6126], ["Si", 0.663, 0.8325, 0.6131], ["Si", 0.4998, 0.9993, 0.6131], ["Si", 0.6673, 0.3371, 0.6131], ["Si", 0.8335, 0.6659, 0.6127], ["Si", 0.8298, 0.1652, 0.6137], ["C", 0.1652, 0.6637, 0.6016], ["C", 0.3326, 0.9985, 0.5998], ["C", 0.1663, 0.1674, 0.6003], ["C", 0.3333, 0.4982, 0.5998], ["C", 0.4974, 0.8328, 0.5989], ["C", 0.4977, 0.3311, 0.5998], ["C", 0.6667, 0.6669, 0.5989], ["C", 0.831, 0.9998, 0.5998], ["C", 0.6654, 0.1677, 0.5999], ["C", 0.8329, 0.5005, 0.5982], ["C", 0.0017, 0.8376, 0.6016], ["C", 0.9978, 0.332, 0.5999], ["Si", 0.1663, 0.6661, 0.558], ["Si", 0.3329, 0.9995, 0.5573], ["Si", 0.1664, 0.1667, 0.5576], ["Si", 0.3331, 0.4995, 0.5573], ["Si", 0.4992, 0.8331, 0.557], ["Si", 0.4994, 0.3328, 0.5572], ["Si", 0.6666, 0.6668, 0.5569], ["Si", 0.8332, 0.0, 0.5573], ["Si", 0.6667, 0.1669, 0.5572], ["Si", 0.8335, 0.5, 0.5567], ["Si", 0.0006, 0.8346, 0.558], ["Si", 0.9995, 0.3331, 0.5575], ["C", 0.1667, 0.5, 0.5431], ["C", 0.3333, 0.8333, 0.5431], ["C", 0.1667, 1.0, 0.5431], ["C", 0.3333, 0.3333, 0.5431], ["C", 0.5, 0.6667, 0.5431], ["C", 0.5, 0.1667, 0.5431], ["C", 0.6667, 0.5, 0.5431], ["C", 0.8333, 0.8333, 0.5431], ["C", 0.6667, 1.0, 0.5431], ["C", 0.8333, 0.3333, 0.5431], ["C", 0.0, 0.6667, 0.5431], ["C", 0.0, 0.1667, 0.5431], ["Si", 0.1667, 0.5, 0.5007], ["Si", 0.3333, 0.8333, 0.5007], ["Si", 0.1667, 1.0, 0.5007], ["Si", 0.3333, 0.3333, 0.5007], ["Si", 0.5, 0.6667, 0.5007], ["Si", 0.5, 0.1667, 0.5007], ["Si", 0.6667, 0.5, 0.5007], ["Si", 0.8333, 0.8333, 0.5007], ["Si", 0.6667, 1.0, 0.5007], ["Si", 0.8333, 0.3333, 0.5007], ["Si", 0.0, 0.6667, 0.5007], ["Si", 0.0, 0.1667, 0.5007], ["C", 0.1667, 0.6667, 0.4866], ["C", 0.3333, 0.0, 0.4866], ["C", 0.1667, 0.1667, 0.4866], ["C", 0.3333, 0.5, 0.4866], ["C", 0.5, 0.8333, 0.4866], ["C", 0.5, 0.3333, 0.4866], ["C", 0.6667, 0.6667, 0.4866], ["C", 0.8333, 0.0, 0.4866], ["C", 0.6667, 0.1667, 0.4866], ["C", 0.8333, 0.5, 0.4866], ["C", 0.0, 0.8333, 0.4866], ["C", 0.0, 0.3333, 0.4866], ["Si", 0.1667, 0.6667, 0.4443], ["Si", 0.3333, 0.0, 0.4443], ["Si", 0.1667, 0.1667, 0.4443], ["Si", 0.3333, 0.5, 0.4443], ["Si", 0.5, 0.8333, 0.4443], ["Si", 0.5, 0.3333, 0.4443], ["Si", 0.6667, 0.6667, 0.4443], ["Si", 0.8333, 0.0, 0.4443], ["Si", 0.6667, 0.1667, 0.4443], ["Si", 0.8333, 0.5, 0.4443], ["Si", 0.0, 0.8333, 0.4443], ["Si", 0.0, 0.3333, 0.4443], ["C", 1.0, 0.5, 0.4304], ["C", 0.1667, 0.8333, 0.4304], ["C", 0.0, 0.0, 0.4304], ["C", 0.1667, 0.3333, 0.4304], ["C", 0.3333, 0.6667, 0.4304], ["C", 0.3333, 0.1667, 0.4304], ["C", 0.5, 0.5, 0.4304], ["C", 0.6667, 0.8333, 0.4304], ["C", 0.5, 1.0, 0.4304], ["C", 0.6667, 0.3333, 0.4304], ["C", 0.8333, 0.6667, 0.4304], ["C", 0.8333, 0.1667, 0.4304], ["Si", 1.0, 0.5, 0.388], ["Si", 0.1667, 0.8333, 0.388], ["Si", 0.0, 0.0, 0.388], ["Si", 0.1667, 0.3333, 0.388], ["Si", 0.3333, 0.6667, 0.388], ["Si", 0.3333, 0.1667, 0.388], ["Si", 0.5, 0.5, 0.388], ["Si", 0.6667, 0.8333, 0.388], ["Si", 0.5, 1.0, 0.388], ["Si", 0.6667, 0.3333, 0.388], ["Si", 0.8333, 0.6667, 0.388], ["Si", 0.8333, 0.1667, 0.388], ["C", 0.1667, 0.6667, 0.3739], ["C", 0.3333, 0.0, 0.3739], ["C", 0.1667, 0.1667, 0.3739], ["C", 0.3333, 0.5, 0.3739], ["C", 0.5, 0.8333, 0.3739], ["C", 0.5, 0.3333, 0.3739], ["C", 0.6667, 0.6667, 0.3739], ["C", 0.8333, 0.0, 0.3739], ["C", 0.6667, 0.1667, 0.3739], ["C", 0.8333, 0.5, 0.3739], ["C", 0.0, 0.8333, 0.3739], ["C", 0.0, 0.3333, 0.3739], ["H", 0.1667, 0.6667, 0.3499], ["H", 0.3333, 0.0, 0.3499], ["H", 0.1667, 0.1667, 0.3499], ["H", 0.3333, 0.5, 0.3499], ["H", 0.5, 0.8333, 0.3499], ["H", 0.5, 0.3333, 0.3499], ["H", 0.6667, 0.6667, 0.3499], ["H", 0.8333, 0.0, 0.3499], ["H", 0.6667, 0.1667, 0.3499], ["H", 0.8333, 0.5, 0.3499], ["H", 0.0, 0.8333, 0.3499], ["H", 0.0, 0.3333, 0.3499], ["Si", 0.0021, 0.5075, 0.9996], ["Si", 0.162, 0.8359, 0.9997], ["Si", 0.0017, 0.0008, 0.9992], ["Si", 0.1667, 0.3372, 0.999], ["Si", 0.334, 0.6781, 0.0001], ["Si", 0.335, 0.1733, 0.9999], ["Si", 0.5056, 0.5077, 0.0006], ["Si", 0.6636, 0.8364, 0.9998], ["Si", 0.5054, 0.0047, 0.0011], ["Si", 0.6709, 0.3319, 0.9988], ["Si", 0.8302, 0.6696, 0.9993], ["Si", 0.8383, 0.1694, 0.0006], ["C", 0.1664, 0.6716, 0.0145], ["C", 0.3336, 0.0033, 0.0125], ["C", 0.1666, 0.1712, 0.0137], ["C", 0.3345, 0.5052, 0.0124], ["C", 0.5008, 0.8369, 0.0151], ["C", 0.5052, 0.3387, 0.0134], ["C", 0.6675, 0.6721, 0.0142], ["C", 0.8338, 0.0005, 0.0134], ["C", 0.6709, 0.1697, 0.015], ["C", 0.8331, 0.503, 0.0129], ["C", 0.9973, 0.8336, 0.0143], ["C", 0.0034, 0.3395, 0.0133], ["Si", 0.1664, 0.6676, 0.0565], ["Si", 0.333, 0.0004, 0.0558], ["Si", 0.1664, 0.1676, 0.0561], ["Si", 0.3332, 0.5006, 0.0559], ["Si", 0.5003, 0.8339, 0.0568], ["Si", 0.5013, 0.3343, 0.0561], ["Si", 0.667, 0.6677, 0.0565], ["Si", 0.8332, 0.9997, 0.056], ["Si", 0.6674, 0.1673, 0.0567], ["Si", 0.8332, 0.5005, 0.0559], ["Si", 0.9993, 0.833, 0.0563], ["Si", 0.0009, 0.3345, 0.0561], ["C", 0.1667, 0.5, 0.0703], ["C", 0.3333, 0.8333, 0.0703], ["C", 0.1667, 1.0, 0.0703], ["C", 0.3333, 0.3333, 0.0703], ["C", 0.5, 0.6667, 0.0703], ["C", 0.5, 0.1667, 0.0703], ["C", 0.6667, 0.5, 0.0703], ["C", 0.8333, 0.8333, 0.0703], ["C", 0.6667, 1.0, 0.0703], ["C", 0.8333, 0.3333, 0.0703], ["C", 0.0, 0.6667, 0.0703], ["C", 0.0, 0.1667, 0.0703], ["Si", 0.1667, 0.5, 0.1127], ["Si", 0.3333, 0.8333, 0.1127], ["Si", 0.1667, 1.0, 0.1127], ["Si", 0.3333, 0.3333, 0.1127], ["Si", 0.5, 0.6667, 0.1127], ["Si", 0.5, 0.1667, 0.1127], ["Si", 0.6667, 0.5, 0.1127], ["Si", 0.8333, 0.8333, 0.1127], ["Si", 0.6667, 1.0, 0.1127], ["Si", 0.8333, 0.3333, 0.1127], ["Si", 0.0, 0.6667, 0.1127], ["Si", 0.0, 0.1667, 0.1127], ["C", 0.1667, 0.6667, 0.1268], ["C", 0.3333, 0.0, 0.1268], ["C", 0.1667, 0.1667, 0.1268], ["C", 0.3333, 0.5, 0.1268], ["C", 0.5, 0.8333, 0.1268], ["C", 0.5, 0.3333, 0.1268], ["C", 0.6667, 0.6667, 0.1268], ["C", 0.8333, 0.0, 0.1268], ["C", 0.6667, 0.1667, 0.1268], ["C", 0.8333, 0.5, 0.1268], ["C", 0.0, 0.8333, 0.1268], ["C", 0.0, 0.3333, 0.1268], ["Si", 0.1667, 0.6667, 0.1691], ["Si", 0.3333, 0.0, 0.1691], ["Si", 0.1667, 0.1667, 0.1691], ["Si", 0.3333, 0.5, 0.1691], ["Si", 0.5, 0.8333, 0.1691], ["Si", 0.5, 0.3333, 0.1691], ["Si", 0.6667, 0.6667, 0.1691], ["Si", 0.8333, 0.0, 0.1691], ["Si", 0.6667, 0.1667, 0.1691], ["Si", 0.8333, 0.5, 0.1691], ["Si", 0.0, 0.8333, 0.1691], ["Si", 0.0, 0.3333, 0.1691], ["C", 1.0, 0.5, 0.1831], ["C", 0.1667, 0.8333, 0.1831], ["C", 0.0, 0.0, 0.1831], ["C", 0.1667, 0.3333, 0.1831], ["C", 0.3333, 0.6667, 0.1831], ["C", 0.3333, 0.1667, 0.1831], ["C", 0.5, 0.5, 0.1831], ["C", 0.6667, 0.8333, 0.1831], ["C", 0.5, 1.0, 0.1831], ["C", 0.6667, 0.3333, 0.1831], ["C", 0.8333, 0.6667, 0.1831], ["C", 0.8333, 0.1667, 0.1831], ["Si", 1.0, 0.5, 0.2254], ["Si", 0.1667, 0.8333, 0.2254], ["Si", 0.0, 0.0, 0.2254], ["Si", 0.1667, 0.3333, 0.2254], ["Si", 0.3333, 0.6667, 0.2254], ["Si", 0.3333, 0.1667, 0.2254], ["Si", 0.5, 0.5, 0.2254], ["Si", 0.6667, 0.8333, 0.2254], ["Si", 0.5, 1.0, 0.2254], ["Si", 0.6667, 0.3333, 0.2254], ["Si", 0.8333, 0.6667, 0.2254], ["Si", 0.8333, 0.1667, 0.2254], ["C", 0.1667, 0.6667, 0.2396], ["C", 0.3333, 0.0, 0.2396], ["C", 0.1667, 0.1667, 0.2396], ["C", 0.3333, 0.5, 0.2396], ["C", 0.5, 0.8333, 0.2396], ["C", 0.5, 0.3333, 0.2396], ["C", 0.6667, 0.6667, 0.2396], ["C", 0.8333, 0.0, 0.2396], ["C", 0.6667, 0.1667, 0.2396], ["C", 0.8333, 0.5, 0.2396], ["C", 0.0, 0.8333, 0.2396], ["C", 0.0, 0.3333, 0.2396], ["H", 0.1667, 0.6667, 0.2635], ["H", 0.3333, 0.0, 0.2635], ["H", 0.1667, 0.1667, 0.2635], ["H", 0.3333, 0.5, 0.2635], ["H", 0.5, 0.8333, 0.2635], ["H", 0.5, 0.3333, 0.2635], ["H", 0.6667, 0.6667, 0.2635], ["H", 0.8333, 0.0, 0.2635], ["H", 0.6667, 0.1667, 0.2635], ["H", 0.8333, 0.5, 0.2635], ["H", 0.0, 0.8333, 0.2635], ["H", 0.0, 0.3333, 0.2635], ["O", 0.9447, 0.0996, 0.8433], ["Al", 0.7086, 0.1739, 0.9434], ["Al", 0.6149, 0.0115, 0.6842], ["Ca", 0.0436, 0.9644, 0.833], ["Al", 0.8649, 0.3394, 0.8755], ["O", 0.4207, 0.8805, 0.8205], ["O", 0.2193, 0.1462, 0.756], ["O", 0.699, 0.7371, 0.7541], ["O", 0.3458, 0.0104, 0.7567], ["O", 0.7616, 0.4555, 0.7001], ["O", 0.2787, 0.6299, 0.8606], ["O", 0.8754, 0.5058, 0.8782], ["O", 0.9113, 0.0526, 0.7588], ["Al", 0.7721, 0.7795, 0.8841], ["Al", 0.3575, 0.2837, 0.8319], ["O", 0.5833, 0.2982, 0.7544], ["Al", 0.8846, 0.8701, 0.7609], ["O", 0.6366, 0.8174, 0.9627], ["Al", 0.5003, 0.8599, 0.9385], ["Al", 0.1911, 0.986, 0.7371], ["O", 0.497, 0.4113, 0.8546], ["Al", 0.0521, 0.3476, 0.9286], ["O", 0.453, 0.6675, 0.7064], ["O", 0.3321, 0.7131, 0.9641], ["O", 0.9441, 0.5583, 0.7671], ["O", 0.9572, 0.3117, 0.6953], ["O", 0.6848, 0.8552, 0.8637], ["Al", 0.3533, 0.3546, 0.949], ["O", 0.886, 0.7663, 0.859], ["O", 0.7053, 0.9382, 0.7041], ["Al", 0.3944, 0.1922, 0.7746], ["Al", 0.9886, 0.6844, 0.8665], ["Al", 0.5247, 0.8386, 0.7973], ["O", 0.214, 0.1717, 0.8598], ["O", 0.5174, 0.5092, 0.65], ["Ca", 0.49, 0.6272, 0.8528], ["O", 0.4961, 0.9983, 0.6504], ["O", 0.4055, 0.5288, 0.7607], ["O", 0.5423, 0.6837, 0.8066], ["Al", 0.7872, 0.1132, 0.7729], ["Al", 0.6012, 0.2989, 0.7138], ["O", 0.0115, 0.992, 0.9637], ["Al", 0.9973, 0.1961, 0.6726], ["O", 0.809, 0.6679, 0.9622], ["O", 0.3452, 0.1141, 0.815], ["O", 0.6852, 0.3148, 0.9623], ["Al", 0.1629, 0.6833, 0.9424], ["Al", 0.0928, 0.2622, 0.8554], ["Al", 0.015, 0.875, 0.936], ["O", 0.4311, 0.9303, 0.7026], ["O", 0.825, 0.1639, 0.651], ["O", 0.0485, 0.7396, 0.9105], ["O", 0.1792, 0.3446, 0.96], ["Ca", 0.1561, 0.5259, 0.6836], ["O", 0.6148, 0.0323, 0.9159], ["O", 0.534, 0.0101, 0.9651], ["O", 0.181, 0.8393, 0.6523], ["Al", 0.4665, 0.9579, 0.7419], ["Al", 0.917, 0.649, 0.7977], ["O", 0.7252, 0.1623, 0.8609], ["O", 0.4213, 0.3604, 0.7935], ["Al", 0.3141, 0.6598, 0.8987], ["O", 0.8313, 0.656, 0.6491], ["O", 0.0956, 0.256, 0.8993], ["O", 0.1382, 0.8212, 0.9628], ["O", 0.1217, 0.1905, 0.7025], ["Al", 0.6691, 0.6931, 0.9396], ["O", 0.1551, 0.329, 0.6511], ["Al", 0.5748, 0.5739, 0.7808], ["Al", 0.5828, 0.1231, 0.8869], ["Al", 0.3429, 0.9677, 0.837], ["Al", 0.2112, 0.1813, 0.8986], ["O", 0.4545, 0.3118, 0.7011], ["O", 0.1689, 0.8558, 0.8573], ["O", 0.6781, 0.3584, 0.6495], ["O", 0.0039, 0.8768, 0.733], ["O", 0.8604, 0.3064, 0.7763], ["O", 0.4435, 0.8002, 0.7604], ["Al", 0.7606, 0.4035, 0.7706], ["Al", 0.6828, 0.519, 0.6713], ["O", 0.7069, 0.9931, 0.8052], ["Al", 0.5158, 0.6632, 0.6683], ["O", 0.3754, 0.3338, 0.9112], ["O", 0.6421, 0.8242, 0.6491], ["O", 0.2364, 0.016, 0.699], ["O", 0.3523, 0.6526, 0.6509], ["Al", 0.2845, 0.198, 0.6866], ["O", 0.9932, 0.0301, 0.6524], ["O", 0.95, 0.8256, 0.7927], ["O", 0.1677, 0.0124, 0.9127], ["O", 0.1172, 0.3317, 0.7634], ["O", 0.5079, 0.5153, 0.9624], ["O", 0.3408, 0.1999, 0.9642], ["O", 0.6538, 0.59, 0.9035], ["O", 0.6586, 0.1892, 0.6949], ["Al", 0.0845, 0.1841, 0.7421], ["O", 0.7212, 0.5309, 0.7915], ["O", 0.0144, 0.5253, 0.9629], ["O", 0.3279, 0.1459, 0.6511], ["O", 0.4063, 0.0352, 0.8741], ["O", 0.316, 0.8175, 0.9156], ["O", 0.9718, 0.4807, 0.6511], ["O", 0.8721, 0.3036, 0.9157], ["Al", 0.2679, 0.4231, 0.7886], ["O", 0.8503, 0.1757, 0.9642], ["Al", 0.0525, 0.4666, 0.7649], ["Al", 0.1327, 0.5508, 0.8338], ["Al", 0.7576, 0.0223, 0.8442], ["Ca", 0.8275, 0.5013, 0.9278], ["O", 0.013, 0.6252, 0.8282], ["Al", 0.5464, 0.4038, 0.891], ["Al", 0.8206, 0.3383, 0.676], ["O", 0.1614, 0.536, 0.9188], ["O", 0.6198, 0.2941, 0.8999], ["Ca", 0.9595, 0.8386, 0.6817], ["O", 0.8393, 0.8386, 0.9197], ["O", 0.0197, 0.3819, 0.8533], ["O", 0.6789, 0.6656, 0.6916], ["Al", 0.6442, 0.7653, 0.718], ["Al", 0.3545, 0.6358, 0.7402], ["O", 0.4868, 0.7121, 0.9138], ["Al", 0.3368, 0.9713, 0.6725], ["Al", 0.236, 0.9071, 0.8952], ["O", 0.1721, 0.5699, 0.7342], ["O", 0.6366, 0.0734, 0.7533], ["O", 0.236, 0.3607, 0.8271], ["O", 0.1808, 0.5363, 0.7969]]}, "structure_after_r2scan": {"lattice_angstrom": [[9.228, 5.328, 0.0], [-9.228, 5.328, 0.0], [0.0, 0.0, 44.673]], "sites_fractional": [["Si", 0.9921, 0.4935, 0.6146], ["Si", 0.167, 0.8298, 0.615], ["Si", 0.9967, 0.0041, 0.6152], ["Si", 0.1644, 0.3315, 0.614], ["Si", 0.3351, 0.6623, 0.6143], ["Si", 0.3302, 0.1613, 0.6139], ["Si", 0.5006, 0.497, 0.6124], ["Si", 0.6621, 0.8302, 0.6129], ["Si", 0.4992, 0.9973, 0.6129], ["Si", 0.6667, 0.3349, 0.6129], ["Si", 0.8325, 0.6634, 0.6126], ["Si", 0.8292, 0.1633, 0.6134], ["C", 0.1647, 0.6617, 0.6015], ["C", 0.3319, 0.9966, 0.5997], ["C", 0.1656, 0.1655, 0.6002], ["C", 0.3326, 0.4962, 0.5997], ["C", 0.4968, 0.8311, 0.5988], ["C", 0.497, 0.329, 0.5998], ["C", 0.6661, 0.665, 0.5988], ["C", 0.83, 0.9976, 0.5997], ["C", 0.6647, 0.1658, 0.5998], ["C", 0.8324, 0.4986, 0.5982], ["C", 0.0008, 0.8353, 0.6016], ["C", 0.9973, 0.3302, 0.5997], ["Si", 0.1662, 0.6656, 0.558], ["Si", 0.3329, 0.9991, 0.5573], ["Si", 0.1664, 0.1664, 0.5576], ["Si", 0.333, 0.4991, 0.5573], ["Si", 0.499, 0.8328, 0.557], ["Si", 0.4992, 0.3325, 0.5572], ["Si", 0.6666, 0.6665, 0.5569], ["Si", 0.8329, 0.9995, 0.5573], ["Si", 0.6665, 0.1666, 0.5572], ["Si", 0.8334, 0.4996, 0.5568], ["Si", 0.0004, 0.8342, 0.558], ["Si", 0.9995, 0.3328, 0.5574], ["C", 0.1667, 0.5, 0.5431], ["C", 0.3333, 0.8333, 0.5431], ["C", 0.1667, 1.0, 0.5431], ["C", 0.3333, 0.3333, 0.5431], ["C", 0.5, 0.6667, 0.5431], ["C", 0.5, 0.1667, 0.5431], ["C", 0.6667, 0.5, 0.5431], ["C", 0.8333, 0.8333, 0.5431], ["C", 0.6667, 1.0, 0.5431], ["C", 0.8333, 0.3333, 0.5431], ["C", 0.0, 0.6667, 0.5431], ["C", 0.0, 0.1667, 0.5431], ["Si", 0.1667, 0.5, 0.5007], ["Si", 0.3333, 0.8333, 0.5007], ["Si", 0.1667, 1.0, 0.5007], ["Si", 0.3333, 0.3333, 0.5007], ["Si", 0.5, 0.6667, 0.5007], ["Si", 0.5, 0.1667, 0.5007], ["Si", 0.6667, 0.5, 0.5007], ["Si", 0.8333, 0.8333, 0.5007], ["Si", 0.6667, 1.0, 0.5007], ["Si", 0.8333, 0.3333, 0.5007], ["Si", 0.0, 0.6667, 0.5007], ["Si", 0.0, 0.1667, 0.5007], ["C", 0.1667, 0.6667, 0.4866], ["C", 0.3333, 0.0, 0.4866], ["C", 0.1667, 0.1667, 0.4866], ["C", 0.3333, 0.5, 0.4866], ["C", 0.5, 0.8333, 0.4866], ["C", 0.5, 0.3333, 0.4866], ["C", 0.6667, 0.6667, 0.4866], ["C", 0.8333, 0.0, 0.4866], ["C", 0.6667, 0.1667, 0.4866], ["C", 0.8333, 0.5, 0.4866], ["C", 0.0, 0.8333, 0.4866], ["C", 0.0, 0.3333, 0.4866], ["Si", 0.1667, 0.6667, 0.4443], ["Si", 0.3333, 0.0, 0.4443], ["Si", 0.1667, 0.1667, 0.4443], ["Si", 0.3333, 0.5, 0.4443], ["Si", 0.5, 0.8333, 0.4443], ["Si", 0.5, 0.3333, 0.4443], ["Si", 0.6667, 0.6667, 0.4443], ["Si", 0.8333, 0.0, 0.4443], ["Si", 0.6667, 0.1667, 0.4443], ["Si", 0.8333, 0.5, 0.4443], ["Si", 0.0, 0.8333, 0.4443], ["Si", 0.0, 0.3333, 0.4443], ["C", 1.0, 0.5, 0.4304], ["C", 0.1667, 0.8333, 0.4304], ["C", 0.0, 0.0, 0.4304], ["C", 0.1667, 0.3333, 0.4304], ["C", 0.3333, 0.6667, 0.4304], ["C", 0.3333, 0.1667, 0.4304], ["C", 0.5, 0.5, 0.4304], ["C", 0.6667, 0.8333, 0.4304], ["C", 0.5, 1.0, 0.4304], ["C", 0.6667, 0.3333, 0.4304], ["C", 0.8333, 0.6667, 0.4304], ["C", 0.8333, 0.1667, 0.4304], ["Si", 1.0, 0.5, 0.388], ["Si", 0.1667, 0.8333, 0.388], ["Si", 0.0, 0.0, 0.388], ["Si", 0.1667, 0.3333, 0.388], ["Si", 0.3333, 0.6667, 0.388], ["Si", 0.3333, 0.1667, 0.388], ["Si", 0.5, 0.5, 0.388], ["Si", 0.6667, 0.8333, 0.388], ["Si", 0.5, 1.0, 0.388], ["Si", 0.6667, 0.3333, 0.388], ["Si", 0.8333, 0.6667, 0.388], ["Si", 0.8333, 0.1667, 0.388], ["C", 0.1667, 0.6667, 0.3739], ["C", 0.3333, 0.0, 0.3739], ["C", 0.1667, 0.1667, 0.3739], ["C", 0.3333, 0.5, 0.3739], ["C", 0.5, 0.8333, 0.3739], ["C", 0.5, 0.3333, 0.3739], ["C", 0.6667, 0.6667, 0.3739], ["C", 0.8333, 0.0, 0.3739], ["C", 0.6667, 0.1667, 0.3739], ["C", 0.8333, 0.5, 0.3739], ["C", 0.0, 0.8333, 0.3739], ["C", 0.0, 0.3333, 0.3739], ["H", 0.1667, 0.6667, 0.3499], ["H", 0.3333, 0.0, 0.3499], ["H", 0.1667, 0.1667, 0.3499], ["H", 0.3333, 0.5, 0.3499], ["H", 0.5, 0.8333, 0.3499], ["H", 0.5, 0.3333, 0.3499], ["H", 0.6667, 0.6667, 0.3499], ["H", 0.8333, 0.0, 0.3499], ["H", 0.6667, 0.1667, 0.3499], ["H", 0.8333, 0.5, 0.3499], ["H", 0.0, 0.8333, 0.3499], ["H", 0.0, 0.3333, 0.3499], ["Si", 0.0024, 0.5055, 0.9996], ["Si", 0.1622, 0.8339, 0.9997], ["Si", 0.002, 0.999, 0.999], ["Si", 0.1666, 0.3351, 0.999], ["Si", 0.3343, 0.676, 0.0001], ["Si", 0.335, 0.1716, 0.9998], ["Si", 0.5056, 0.5059, 0.0005], ["Si", 0.664, 0.8347, 0.9998], ["Si", 0.5051, 0.0028, 0.001], ["Si", 0.6709, 0.33, 0.9988], ["Si", 0.8304, 0.6676, 0.9993], ["Si", 0.838, 0.1674, 0.0006], ["C", 0.1667, 0.6699, 0.0145], ["C", 0.3337, 0.0019, 0.0124], ["C", 0.1665, 0.1693, 0.0137], ["C", 0.3346, 0.5037, 0.0123], ["C", 0.501, 0.8354, 0.0151], ["C", 0.5054, 0.337, 0.0133], ["C", 0.6676, 0.6704, 0.0142], ["C", 0.8343, 0.9991, 0.0133], ["C", 0.6704, 0.1679, 0.015], ["C", 0.8334, 0.5014, 0.0128], ["C", 0.9976, 0.8321, 0.0143], ["C", 0.0033, 0.3377, 0.0132], ["Si", 0.1664, 0.6673, 0.0564], ["Si", 0.333, 0.0001, 0.0557], ["Si", 0.1662, 0.1671, 0.056], ["Si", 0.3332, 0.5004, 0.0558], ["Si", 0.5003, 0.8336, 0.0567], ["Si", 0.5015, 0.3341, 0.0559], ["Si", 0.667, 0.6674, 0.0564], ["Si", 0.8332, 0.9993, 0.0559], ["Si", 0.6674, 0.1669, 0.0566], ["Si", 0.8332, 0.5002, 0.0558], ["Si", 0.9992, 0.8326, 0.0562], ["Si", 0.0009, 0.3342, 0.056], ["C", 0.1667, 0.5, 0.0703], ["C", 0.3333, 0.8333, 0.0703], ["C", 0.1667, 1.0, 0.0703], ["C", 0.3333, 0.3333, 0.0703], ["C", 0.5, 0.6667, 0.0703], ["C", 0.5, 0.1667, 0.0703], ["C", 0.6667, 0.5, 0.0703], ["C", 0.8333, 0.8333, 0.0703], ["C", 0.6667, 1.0, 0.0703], ["C", 0.8333, 0.3333, 0.0703], ["C", 0.0, 0.6667, 0.0703], ["C", 0.0, 0.1667, 0.0703], ["Si", 0.1667, 0.5, 0.1127], ["Si", 0.3333, 0.8333, 0.1127], ["Si", 0.1667, 1.0, 0.1127], ["Si", 0.3333, 0.3333, 0.1127], ["Si", 0.5, 0.6667, 0.1127], ["Si", 0.5, 0.1667, 0.1127], ["Si", 0.6667, 0.5, 0.1127], ["Si", 0.8333, 0.8333, 0.1127], ["Si", 0.6667, 1.0, 0.1127], ["Si", 0.8333, 0.3333, 0.1127], ["Si", 0.0, 0.6667, 0.1127], ["Si", 0.0, 0.1667, 0.1127], ["C", 0.1667, 0.6667, 0.1268], ["C", 0.3333, 0.0, 0.1268], ["C", 0.1667, 0.1667, 0.1268], ["C", 0.3333, 0.5, 0.1268], ["C", 0.5, 0.8333, 0.1268], ["C", 0.5, 0.3333, 0.1268], ["C", 0.6667, 0.6667, 0.1268], ["C", 0.8333, 0.0, 0.1268], ["C", 0.6667, 0.1667, 0.1268], ["C", 0.8333, 0.5, 0.1268], ["C", 0.0, 0.8333, 0.1268], ["C", 0.0, 0.3333, 0.1268], ["Si", 0.1667, 0.6667, 0.1691], ["Si", 0.3333, 0.0, 0.1691], ["Si", 0.1667, 0.1667, 0.1691], ["Si", 0.3333, 0.5, 0.1691], ["Si", 0.5, 0.8333, 0.1691], ["Si", 0.5, 0.3333, 0.1691], ["Si", 0.6667, 0.6667, 0.1691], ["Si", 0.8333, 0.0, 0.1691], ["Si", 0.6667, 0.1667, 0.1691], ["Si", 0.8333, 0.5, 0.1691], ["Si", 0.0, 0.8333, 0.1691], ["Si", 0.0, 0.3333, 0.1691], ["C", 1.0, 0.5, 0.1831], ["C", 0.1667, 0.8333, 0.1831], ["C", 0.0, 0.0, 0.1831], ["C", 0.1667, 0.3333, 0.1831], ["C", 0.3333, 0.6667, 0.1831], ["C", 0.3333, 0.1667, 0.1831], ["C", 0.5, 0.5, 0.1831], ["C", 0.6667, 0.8333, 0.1831], ["C", 0.5, 1.0, 0.1831], ["C", 0.6667, 0.3333, 0.1831], ["C", 0.8333, 0.6667, 0.1831], ["C", 0.8333, 0.1667, 0.1831], ["Si", 1.0, 0.5, 0.2254], ["Si", 0.1667, 0.8333, 0.2254], ["Si", 0.0, 0.0, 0.2254], ["Si", 0.1667, 0.3333, 0.2254], ["Si", 0.3333, 0.6667, 0.2254], ["Si", 0.3333, 0.1667, 0.2254], ["Si", 0.5, 0.5, 0.2254], ["Si", 0.6667, 0.8333, 0.2254], ["Si", 0.5, 1.0, 0.2254], ["Si", 0.6667, 0.3333, 0.2254], ["Si", 0.8333, 0.6667, 0.2254], ["Si", 0.8333, 0.1667, 0.2254], ["C", 0.1667, 0.6667, 0.2396], ["C", 0.3333, 0.0, 0.2396], ["C", 0.1667, 0.1667, 0.2396], ["C", 0.3333, 0.5, 0.2396], ["C", 0.5, 0.8333, 0.2396], ["C", 0.5, 0.3333, 0.2396], ["C", 0.6667, 0.6667, 0.2396], ["C", 0.8333, 0.0, 0.2396], ["C", 0.6667, 0.1667, 0.2396], ["C", 0.8333, 0.5, 0.2396], ["C", 0.0, 0.8333, 0.2396], ["C", 0.0, 0.3333, 0.2396], ["H", 0.1667, 0.6667, 0.2635], ["H", 0.3333, 0.0, 0.2635], ["H", 0.1667, 0.1667, 0.2635], ["H", 0.3333, 0.5, 0.2635], ["H", 0.5, 0.8333, 0.2635], ["H", 0.5, 0.3333, 0.2635], ["H", 0.6667, 0.6667, 0.2635], ["H", 0.8333, 0.0, 0.2635], ["H", 0.6667, 0.1667, 0.2635], ["H", 0.8333, 0.5, 0.2635], ["H", 0.0, 0.8333, 0.2635], ["H", 0.0, 0.3333, 0.2635], ["O", 0.9473, 0.092, 0.8433], ["Al", 0.7068, 0.1687, 0.9436], ["Al", 0.6134, 0.0044, 0.684], ["Ca", 0.0456, 0.9562, 0.8329], ["Al", 0.8683, 0.3333, 0.8756], ["O", 0.4241, 0.873, 0.8205], ["O", 0.2196, 0.1371, 0.7557], ["O", 0.7003, 0.7299, 0.7537], ["O", 0.3459, 0.0008, 0.7565], ["O", 0.7609, 0.4486, 0.7], ["O", 0.2813, 0.6217, 0.8607], ["O", 0.876, 0.4983, 0.878], ["O", 0.9119, 0.0433, 0.7584], ["Al", 0.7738, 0.7738, 0.884], ["Al", 0.3597, 0.2748, 0.8319], ["O", 0.5839, 0.288, 0.7542], ["Al", 0.8863, 0.8611, 0.7606], ["O", 0.6377, 0.8148, 0.9627], ["Al", 0.5018, 0.8552, 0.9389], ["Al", 0.1916, 0.9773, 0.737], ["O", 0.5002, 0.403, 0.8545], ["Al", 0.0546, 0.3432, 0.9283], ["O", 0.4527, 0.6589, 0.7063], ["O", 0.3329, 0.7106, 0.964], ["O", 0.9465, 0.5489, 0.7672], ["O", 0.9567, 0.3057, 0.6953], ["O", 0.6861, 0.8478, 0.8633], ["Al", 0.3545, 0.3526, 0.9488], ["O", 0.8879, 0.7595, 0.859], ["O", 0.7031, 0.9306, 0.7039], ["Al", 0.3948, 0.1827, 0.7745], ["Al", 0.9893, 0.6763, 0.8664], ["Al", 0.5273, 0.8311, 0.7972], ["O", 0.2166, 0.1641, 0.8599], ["O", 0.5173, 0.5058, 0.6498], ["Ca", 0.492, 0.6184, 0.8523], ["O", 0.4948, 0.9945, 0.6503], ["O", 0.4069, 0.5191, 0.7606], ["O", 0.5452, 0.6766, 0.8062], ["Al", 0.7876, 0.1034, 0.7726], ["Al", 0.6003, 0.2915, 0.7135], ["O", 0.0124, 0.9889, 0.9635], ["Al", 0.9967, 0.191, 0.6723], ["O", 0.8094, 0.6646, 0.9621], ["O", 0.3468, 0.1049, 0.8149], ["O", 0.6855, 0.3118, 0.9623], ["Al", 0.1641, 0.6793, 0.9424], ["Al", 0.0954, 0.2549, 0.8554], ["Al", 0.0159, 0.87, 0.9364], ["O", 0.4295, 0.9213, 0.7025], ["O", 0.8249, 0.1621, 0.6507], ["O", 0.05, 0.7331, 0.9105], ["O", 0.1799, 0.3418, 0.9599], ["Ca", 0.1561, 0.5199, 0.6832], ["O", 0.6171, 0.0266, 0.9159], ["O", 0.5337, 0.0068, 0.9649], ["O", 0.1793, 0.8343, 0.6522], ["Al", 0.4655, 0.9467, 0.7418], ["Al", 0.9186, 0.6403, 0.7975], ["O", 0.7281, 0.1564, 0.8609], ["O", 0.4213, 0.35, 0.7935], ["Al", 0.3176, 0.655, 0.8988], ["O", 0.8303, 0.6521, 0.6489], ["O", 0.0992, 0.2512, 0.8991], ["O", 0.1379, 0.8169, 0.9627], ["O", 0.1207, 0.1828, 0.7022], ["Al", 0.6695, 0.6899, 0.9395], ["O", 0.1536, 0.3255, 0.6509], ["Al", 0.5768, 0.5665, 0.7804], ["Al", 0.5848, 0.1165, 0.8869], ["Al", 0.3449, 0.9588, 0.8371], ["Al", 0.2139, 0.1752, 0.8987], ["O", 0.4537, 0.3047, 0.7009], ["O", 0.1707, 0.8466, 0.8573], ["O", 0.6779, 0.3543, 0.6493], ["O", 0.0046, 0.8679, 0.7325], ["O", 0.86, 0.296, 0.7754], ["O", 0.4416, 0.7891, 0.7604], ["Al", 0.7622, 0.3945, 0.7701], ["Al", 0.6836, 0.514, 0.6712], ["O", 0.7094, 0.9857, 0.8051], ["Al", 0.5158, 0.6591, 0.6681], ["O", 0.3778, 0.3294, 0.911], ["O", 0.6413, 0.8205, 0.649], ["O", 0.2375, 0.0097, 0.6989], ["O", 0.3523, 0.6497, 0.6508], ["Al", 0.2837, 0.1907, 0.6864], ["O", 0.9914, 0.026, 0.6522], ["O", 0.9522, 0.8169, 0.7924], ["O", 0.1692, 0.0057, 0.9126], ["O", 0.1188, 0.3223, 0.7635], ["O", 0.5087, 0.513, 0.9622], ["O", 0.3409, 0.1983, 0.9641], ["O", 0.6551, 0.5843, 0.9034], ["O", 0.6576, 0.182, 0.6946], ["Al", 0.0848, 0.1756, 0.7419], ["O", 0.7225, 0.5228, 0.7907], ["O", 0.0157, 0.5226, 0.9627], ["O", 0.3245, 0.1406, 0.6508], ["O", 0.4081, 0.0278, 0.874], ["O", 0.3178, 0.8122, 0.9154], ["O", 0.9713, 0.4758, 0.651], ["O", 0.8753, 0.2987, 0.9154], ["Al", 0.2696, 0.4135, 0.7886], ["O", 0.8488, 0.1722, 0.9643], ["Al", 0.0542, 0.4572, 0.7649], ["Al", 0.1351, 0.5432, 0.8338], ["Al", 0.7604, 0.0158, 0.8441], ["Ca", 0.8301, 0.4971, 0.9281], ["O", 0.0142, 0.6166, 0.828], ["Al", 0.5488, 0.3977, 0.891], ["Al", 0.8198, 0.3314, 0.6756], ["O", 0.1637, 0.5316, 0.9187], ["O", 0.6204, 0.2867, 0.9001], ["Ca", 0.9621, 0.8344, 0.6809], ["O", 0.8411, 0.8334, 0.9195], ["O", 0.0221, 0.3745, 0.8531], ["O", 0.6791, 0.6597, 0.6914], ["Al", 0.6448, 0.7585, 0.7178], ["Al", 0.3543, 0.625, 0.7402], ["O", 0.4901, 0.7079, 0.9141], ["Al", 0.3357, 0.9632, 0.6724], ["Al", 0.237, 0.9002, 0.8951], ["O", 0.1725, 0.5593, 0.7339], ["O", 0.6353, 0.0596, 0.7533], ["O", 0.2377, 0.3513, 0.827], ["O", 0.1822, 0.5269, 0.7969]]}, "definitions": "The barrier for holes is the channel's valence edge less the insulator's, and that for electrons is the insulator's conduction edge less the channel's. By our own rule, the glass's valence edge passes over one filled level for every 20 anions, which in oxides usually puts it 0.2 to 0.7 eV under the highest, and with nitrogen can put it further. Its conduction edge passes over up to as many empty levels that are spread over fewer than ten atoms.", "run_times": ["r²SCAN and HSE06 on the channel's crystal (8 atoms): 8 s on 16 vCPUs (Intel Xeon).", "melt, quench and vibrations of the glass with PET-MAD, 6 runs (125 atoms): 3,064 to 3,245 s each on 4 vCPUs (AMD EPYC).", "r²SCAN relaxation of the glass in the DFT code, 6 runs (125 atoms): 121 to 544 s each on 16 vCPUs (AMD EPYC).", "levels of the glass in the DFT code, once with HSE06 and twice with dielectric-dependent PBE0, 6 runs (125 atoms): 179 to 250 s each on 16 vCPUs (AMD EPYC).", "melt and quench of the insulator on the channel with PET-MAD, 10 runs (295 atoms): 1,305 to 1,521 s each on 16 vCPUs (AMD EPYC).", "r²SCAN relaxation of the stack in the DFT code, 10 runs (391 atoms): 175 to 639 s each on 16 vCPUs (AMD EPYC, Intel Xeon)."]}